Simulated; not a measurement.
{"formula": "Mg2SiO4", "space_group": "Imma", "property": "point defect", "of": {"defect": "Al on Mg's site", "site": ["Mg", "8g", 0.25, 0.6275, 0.25]}, "method": {"name": "HSE06 supercell at one k-point, with the atoms held where r²SCAN left them after a search in PBEsol, and corrected for its size", "program": "VASP 6.6.1, with our DFT code for the band gap and the permittivities, and pydefect 0.10.1 for the correction", "known_error": "Twenty donors' levels were 0.13 eV from measured ones on average, but the eight deeper than 0.1 eV were 0.3 off and the worst 1.2."}, "notes": ["Only the nearest neighbours are listed, so longer bonds may be left out.", "The remaining notes are on the crystal's structure and ground state.", "The measured crystal that matches it was made under high pressure, and may be only metastable at normal pressure.", "A real form can lie above another if it is made at high pressure or temperature. DFT can also misrank two forms, as r²SCAN puts rutile above anatase, and hcp Co above bcc.", "The gap in r²SCAN is typically 20 to 30% too narrow, by our tests."], "caution": "Some of these results are doubtful; see the notes after them.", "structure": {"cell": {"a": 5.7, "b": 11.439, "c": 8.248}, "sites": [["Mg", "4a", 0, 0, 0], ["Mg", "4e", 0, 0.25, 0.0289], ["Mg", "8g", 0.25, 0.6275, 0.25], ["Si", "8h", 0, 0.1198, 0.3831], ["O", "4e", 0, 0.25, 0.2828], ["O", "4e", 0, 0.25, 0.7826], ["O", "8h", 0, 0.0098, 0.2553], ["O", "16j", 0.239, 0.1227, 0.4926]], "relaxed_in": "r²SCAN", "starting_structure": "a measured one from the Crystallography Open Database"}, "values": {"host_band_gap_eV": 6.63, "stable_charges": null, "transition_levels": [{"charges": "+1/-1", "above_valence_band_eV": null, "below_conduction_band_eV": null}]}, "ground_state": {"method": "r²SCAN", "program": "our DFT code", "energy_above_hull_meV_per_atom": 38, "magnetic_order": "none"}, "notes_on_the_results": {"notes": ["Charges from +1 to −1 were calculated, in a supercell of 112 atoms whose images lie 10.0 Å apart. There, at one mean-value k-point, away from Γ, VASP relaxed eleven defect structures with PBEsol, and then, with r²SCAN, the best at each charge that the defect held. A relaxation stops, often at its first step in the second functional, once it is predicted to gain under 4 meV more in the first or 8 meV in the second, and that gain is counted. One that runs out of steps may have up to 50 meV left. The size correction (after Kumagai and Oba) uses a static permittivity of 7.4 to 7.9 by axis. Of three sites it is on the one that is lowest at a charge of +1, by 0.26 and 0.46 eV in PBEsol. Its other charges were started only there, and on another site its levels may differ.", "VASP then ran HSE06 on two of the defect's structures and on the perfect cell, with the atoms held. Those are the states that were stable in r²SCAN or might become so, and the hybrid hasn't tested any other charge. The valence-band top is the perfect cell's highest level, moved by r²SCAN's step from its k-point to the true top, and the gap of 6.6 eV is HSE06's by our DFT code.", "The study in r²SCAN has these doubts. At a charge of −1, but for the move of the conduction-band bottom to HSE06's, electrons are bound hardly more deeply than in the perfect crystal, if at all, and may lie on the host. So that charge isn't counted. Whether a charge more negative than +1 is stable isn't known, since that turns on an energy that this method can't give. The hybrid ran only on its structures, so a level beside a charge of −1 isn't settled here either.", "As the Fermi level rises through the gap, the defect's charge seems to go from +1 to −1. (+1/−1) isn't settled, and came out 6.49 eV above the valence-band top and 0.14 eV below the conduction-band bottom. It takes more than one electron at once, but there the charge 0 lies 0.04 eV higher by a hydrogen-like estimate, so near that a negative U isn't shown.", "Counting from the valence-band top, the study from r²SCAN's energies, in the same gap, has (+1/−1) at 6.52 eV. Not all of that study's levels are settled.", "At a charge of +1, it has 6 O at 1.87 to 2.02 Å, where Mg had 6 O at 2.02 to 2.12 Å. At a charge of −1, it has 6 O at 1.83 to 2.08 Å, where Mg had 6 O at 2.02 to 2.12 Å.", "At a charge of −1 the extra electrons spread widely from each of the search's usual starting structures that settled in PBEsol, whose conduction band lies too low. So four distorted starting structures were relaxed again at a k-point where that band lies 0.89 eV higher. The lowest structure that kept those electrons localised was relaxed in r²SCAN at the usual k-point, and kept them there too.", "HSE06 often makes so wide a gap too narrow, by a few tenths of an eV or, in the widest, by over 2 eV, so levels may lie further from one edge or both than is given, and one just inside the true gap may be missed.", "The remaining notes are on the crystal's structure and ground state.", "The crystal lies 38 meV per atom above another structure of this formula, a measured one (COD 9014297) in space group Pnma."]}, "run_times": {"this_property": ["Our DFT code, r²SCAN single point (28 atoms, 32 k-points): 9 s on 4 vCPUs (Intel Xeon 6975P-C).", "Our DFT code, HSE06 single point (28 atoms, 32 k-points): 71 s on 16 vCPUs (AMD EPYC).", "Our DFT code, r²SCAN single point with band energies (28 atoms, 75 k-points, bands at 4 k-points): 12 s on 4 vCPUs (Intel Xeon 6975P-C).", "Our DFT code, r²SCAN DFPT Γ-point phonons, permittivity and Born charges with their ground state (28 atoms, 32 k-points, further k-points of its own for the field's response): 82 s on 4 vCPUs (AMD EPYC 9R05).", "pydefect, finite-size charge corrections, 16 runs: 2 to 3 s each on 4 vCPUs (Intel Xeon), summing to 34 s.", "Its runs, timed or not, include those on the perfect crystal, and the semilocal search for the defect's structures."]}}